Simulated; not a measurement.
{"series": "Mn in Si", "what_changes": "the dopant's concentration, and with it the shape of its ordered array", "about": "These values are gathered from the members' own records, and the series may have further members that aren't given here. A pair of members is compared in the methods that have both. The methods disagree on it if two put it in opposite orders, each by more than any stated margin, and it's otherwise too close to tell if one is within that margin. Signs are counted likewise. A percentage is null where the mean size is within the margin. Agreement between methods doesn't show that they're right.", "quantities": [{"quantity": "free electrons for each dopant, with holes negative", "methods_and_checks": ["Plane-wave PAW calculations in VASP 6.6.1 (our patched build) of ordered supercells with the undoped lattice, on r²SCAN's structures (with rVV10 in a layered host), with no spin–orbit coupling. Our own script unfolds their bands onto the host's."], "members": [{"member": "0.781% of the Si sites (3.9×10²⁰ cm⁻³)", "note": "In r²SCAN, TASK and LAK it has a moment. In TASK its carriers are neither clearly free nor clearly bound. In r²SCAN, TASK and LAK a band edge isn't well defined.", "r²SCAN": 0.0, "LAK": 0.0}, {"member": "1.56% of the Si sites (7.7×10²⁰ cm⁻³)", "note": "In HSE06, r²SCAN, TASK and LAK it has a moment. In TASK its carriers are neither clearly free nor clearly bound. In HSE06, r²SCAN, TASK and LAK a band edge isn't well defined.", "HSE06": 0.0, "r²SCAN": 0.0, "LAK": 0.0}, {"member": "3.12% of the Si sites (1.5×10²¹ cm⁻³)", "note": "In HSE06, r²SCAN, TASK and LAK it has a moment. In HSE06, r²SCAN, TASK and LAK its carriers are neither clearly free nor clearly bound. In HSE06, r²SCAN, TASK and LAK a band edge isn't well defined."}], "agreement": {"margin": 0.15, "all methods": {"on_each_member's_sign": {"agree": 0, "disagree": 0, "too_close_to_tell": 2}, "on_each_pair's_order": {"agree": 0, "disagree": 0, "too_close_to_tell": 1}}, "LAK against r²SCAN": {"on_each_member's_sign": {"agree": 0, "disagree": 0, "too_close_to_tell": 2}, "on_each_pair's_order": {"agree": 0, "disagree": 0, "too_close_to_tell": 1}, "mean_difference": 0.0, "mean_absolute_difference_as_percent_of_the_mean_size": null, "mean_absolute_difference_in_changes_between_members_as_percent_of_their_mean_size": null}}}, {"quantity": "the lattice's mean linear strain over the dopants' density, in Å³", "methods_and_checks": ["r²SCAN in VASP 6.6.1 (our patched build): the stress of an ordered supercell, relaxed at the undoped lattice, over the host's stiffness. Against measured lattices, for 17 dopants in Si, Ge, diamond, GaAs, GaSb and two oxides, the median error in the strain over the dopants' density was 0.25 Å³, or 9%, with every sign right, which passed our check. In those oxides, Nb's in SrTiO₃ was 1% too large, and Sn's in In₂O₃ 37% too small. It has no layered host."], "members": [{"member": "0.781% of the Si sites (3.9×10²⁰ cm⁻³)", "note": "In r²SCAN, TASK and LAK it has a moment. In TASK its carriers are neither clearly free nor clearly bound. In r²SCAN, TASK and LAK a band edge isn't well defined.", "r²SCAN": 1.15}, {"member": "1.56% of the Si sites (7.7×10²⁰ cm⁻³)", "note": "In HSE06, r²SCAN, TASK and LAK it has a moment. In TASK its carriers are neither clearly free nor clearly bound. In HSE06, r²SCAN, TASK and LAK a band edge isn't well defined.", "r²SCAN": 1.12}, {"member": "3.12% of the Si sites (1.5×10²¹ cm⁻³)", "note": "In HSE06, r²SCAN, TASK and LAK it has a moment. In HSE06, r²SCAN, TASK and LAK its carriers are neither clearly free nor clearly bound. In HSE06, r²SCAN, TASK and LAK a band edge isn't well defined.", "r²SCAN": 1.13}]}]}